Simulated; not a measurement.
{"formula": "MnNbF6", "space_group": "P-1", "property": "refractive index and optical absorption", "method": {"name": "r²SCAN+U by independent particles, moved to HSE06's gap, without excitons, local fields, phonons or spin–orbit coupling", "program": "dft", "known_error": "We have no test on magnets, and in our tests on 54 other crystals with direct gaps over 1.2 eV, it missed the refractive index measured below the gap by 3% on average."}, "notes": ["The onsets share the error of HSE06's gap. In our tests on 44 magnetic insulators of 3d metals, HSE06 missed the measured gap, mostly an edge of absorption, by 0.7 eV on average, and was usually too wide.", "The remaining notes are on the crystal's structure and ground state.", "r²SCAN+U can choose the wrong magnetic order, or give one to a crystal that really has none."], "caution": "Some of these results are doubtful; see the notes after them.", "structure": {"cell": {"a": 5.234, "b": 5.318, "c": 5.592, "alpha": 64.2, "beta": 64.62, "gamma": 62.21}, "sites": [["Mn", "1a", 0, 0, 0], ["Nb", "1h", 0.5, 0.5, 0.5], ["F", "2i", 0.1557, 0.3659, 0.7415], ["F", "2i", 0.2593, 0.862, 0.2635], ["F", "2i", 0.3627, 0.7396, 0.7525]], "relaxed_in": "r²SCAN+U (U = 1.7 eV on Mn)", "starting_structure": "a measured one from the Crystallography Open Database"}, "values": {"refractive_index_at_long_wavelengths": 1.53, "electronic_permittivity": 2.34, "refractive_index_at_589_nm": 1.55, "refractive_index_at_589_nm_by_polarisation": {"at 28° from b": 1.54, "at 57° from a": 1.56, "at 42° from c": 1.56}, "birefringence_at_long_wavelengths": 0.018, "birefringence_at_589_nm": 0.02, "abbe_number": null, "onset_of_direct_absorption_at_1_per_μm_eV": 2.42, "onset_above_band_gap_eV": 0.08, "onset_of_direct_absorption_at_10_per_μm_eV": 5.01, "direct_absorption_at_589_nm_per_μm": 0, "efficiency_of_an_ideal_solar_cell_0.5_μm_thick_by_direct_absorption_percent": 2.8}, "ground_state": {"method": "r²SCAN+U", "program": "dft", "energy_above_hull_meV_per_atom": 0, "magnetic_order": "antiferromagnetic", "kind_of_order_is_decided_in_this_method": false}, "notes_on_the_results": {"notes": ["Every transition is moved up by 1.56 eV, which makes the least direct gap 2.42 eV, as in HSE06. The band gap in HSE06 is 2.35 eV, and without phonons nothing is absorbed between the two.", "The transition across r²SCAN+U's least direct gap is forbidden or nearly so: its Kane energy 2|p|²/m is under 0.01 eV. No transition at that point up to 3.0 eV higher has a mean Kane energy of 1 eV.", "The polarisations' onsets lie close together: their spread, from where one reaches 1 per μm to where all do, is 0.03 eV.", "Up to 9 eV, the mean ε₂, smoothed, has peaks of 0.62 at 5.1 eV, 0.71 at 6.2 eV and 0.68 at 6.6 eV.", "The mean index doesn't rise from 656 nm to 486, where it is 1.55 and 1.50, so it has no Abbe number.", "Sunlight (AM1.5G) offers 8.2 mA/cm² above the band gap of 2.35 eV, of which a film 500 nm thick on a mirror, with no reflection at its front, absorbs 1.5 by direct transitions. With only the radiative loss of a perfect absorber with that gap, a film's efficiency would be 2.8%. That is as uncertain as the absorption near the edge.", "The shift exceeds the gap that it corrects, so the strength of the absorption near the edge is uncertain. Where that absorption is strong, the index is uncertain too, even at long wavelengths. In a magnet one shift for all transitions is crude, and those within an ion's own shell, which colour many such crystals, are missing.", "The remaining notes are on the crystal's structure and ground state.", "The crystal's relaxation began in space group R-3 with 8 atoms in the primitive cell, and didn't keep that symmetry.", "The magnetic order is undecided, since the lowest states are too close to rank with confidence.", "The gap depends on the order: in r²SCAN+U and on the same k-points, another state, with a net moment of 4.0 μB per formula unit, has a gap that is 0.12 eV narrower.", "The crystal has moments on Nb, which has no U, and in our tests on such compounds the gap in r²SCAN+U was typically a third of HSE06's."]}, "run_times": {"this_property": ["HSE06 single point with band energies (16 atoms, 32 k-points, bands at 1 k-point, spin-polarised): 4.1 min on 16 vCPUs (AMD EPYC).", "r²SCAN+U single point with independent-particle optics, 2 runs (16 atoms, 200 k-points, spin-polarised): 59 s (1 k-point for the optics, 42 empty bands) and 14 min (71 empty bands) on 16 vCPUs (AMD EPYC).", "Together these used 5.1 vCPU-hours."]}}